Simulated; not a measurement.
{"property": "how strain changes a hop's barrier", "host": "θ-Al2O3", "formula": "Al2O3", "defect": "N on a site of O paired with a vacancy of O", "symbol": "N_O–v_O", "method": "Plane-wave PAW DFT, in a supercell of 190 sites with one k-point away from Γ, Gaussian smearing of 0.01 eV and no symmetry, at 0 K and without vibrations, dispersion or spin–orbit coupling. The starts are the lowest form and the highest saddle of the lowest path for long-range travel that a search with elastic bands had found in r²SCAN, without strain and with an older build. That path keeps the vacancy within 4.3 Å of the guest. r²SCAN relaxed the atoms to 0.005 eV/Å without strain, and to 0.01 at each strain of the series. The saddle, to twice those forces, came from a minimum-mode search that tested its curvature and order once but not its ends, and was mostly followed by relaxations across that mode and our own Newton steps along it. HSE06 and PBEsol each moved the atoms again, without strain. Each method has its own lattice and elastic constants, and its cutoff's middle is 570 eV in r²SCAN, 510 eV in HSE06 and 510 eV in PBEsol. Each relaxed cell was searched for lower electronic states. A strained one starts from the unstrained structure and magnetic order, so another form may come lower under strain. Dipoles come from the stress less the perfect supercell's, averaged over the defect's own symmetry. Charged formation energies have Kumagai and Oba's correction, with r²SCAN's static permittivity and its slope in the strain. Their dipoles take the band edge's own slope, in place of the program's estimated offset. A barrier is a plain difference of energies.", "known_error": "This kind missed its check against measurements. The main methods missed five measured migration volumes, all small, by 93% of their mean size on average. Only one was in a host with a gap, germanium, where r²SCAN has the right sign but over twice the size. No saddle's anisotropy was checked. A migration volume can depend on the supercell's size, mostly in oxides and Ge. In r²SCAN a larger supercell changed 13 of 77 migration volumes by over 10% and 0.5 Å³, with a median of 19% among those. Ten of them were among the 32 in oxides, and two among the five in Ge.", "definitions": "Strain and stress are positive in tension. The conventional cell's a lies along x and its b in the plane of x and y, and tensors are listed as xx, yy, zz, yz, xz and xy. The elastic dipole is minus the formation energy's slope in the strain, with the atoms' chemical potentials fixed. The relaxation volume is that energy's slope in the pressure, where 1 Å³ is 6.24 meV/GPa. It's the crystal's change of volume at a fixed number of sites. An atom's listed neighbours are only its nearest, and may leave out bonds that are over about a tenth longer. So these volumes and the series leave out the new site that a vacancy's atom may take elsewhere, which its formation volume and enthalpy would include. A charged defect's values depend on where its electrons go, and have the Fermi level tied to the valence band's top unless they name the conduction band. Where a strain splits either edge, dipoles and slopes take its mean. The barrier is the saddle's energy over the lowest form's, which needn't lie beside it, and leaves out the defect's formation. The migration dipole is the saddle's less the mean over the lowest form's orientations, and a positive migration volume means that pressure raises the barrier. Under biaxial strain the crystal is a film on the named plane with a free face, and under uniaxial stress a bar along the named direction with free sides, both by linear elasticity.", "notes": ["Another path's top lay within 0.15 eV of this saddle, and could come lower under strain.", "This charge needn't be the stable one at a given Fermi level.", "The series changes the barrier by more than the margin at which the search met another form. No such rival was strained, so at the larger strains this needn't be the barrier to travel.", "Without strain, one such path runs only along one line, or any equivalent one, and the search found none as low that spreads further."], "host_crystal": {"space_group": "C2/m", "a_b_c_Å": {"r²SCAN": [11.809, 2.91, 5.621], "HSE06": [11.802, 2.908, 5.615], "PBEsol": [11.814, 2.919, 5.635]}, "β_in_r²SCAN_degrees": 104.1, "volume_per_atom_Å3": {"r²SCAN": 9.37, "HSE06": 9.35, "PBEsol": 9.42}, "bulk_modulus_GPa": {"r²SCAN": 203, "HSE06": 203, "PBEsol": 190}, "elastic_constants_in_r²SCAN_GPa": {"C11": 298, "C12": 123, "C13": 147, "C15": -30, "C22": 428, "C23": 71, "C25": 16, "C33": 444, "C35": 17, "C44": 83, "C46": 23, "C55": 113, "C66": 133}, "band_gap_eV": {"r²SCAN": 5.57, "HSE06": 6.6, "PBEsol": 4.55}, "gap_under_pressure_meV_per_GPa": {"r²SCAN": 44.9, "HSE06": 45.4, "PBEsol": 44.9}}, "lowest_form": {"charge": 1, "net_spin_μB": 0, "structure_in_r²SCAN": {"point_group_within_0.1_Å": "m", "in_words": "One N has 4 Al at 1.85 to 1.94 Å, and lies 0.16 Å from a site of O, which in the perfect crystal has 4 neighbours at a mean 1.93 Å. One Al lies between the sites, with 3 O at 1.74 to 1.76 Å and 1 Al at 2.52 Å. A site of Al, which in the perfect crystal has 4 neighbours at a mean 1.76 Å, is empty, with 3 O at 1.74 to 1.87 Å from its middle. A site of O, which in the perfect crystal has 3 neighbours at a mean 1.83 Å, is empty, with 2 Al at 2.14 Å from its middle.", "nearest_atoms_Å": ["N -0.04 0.00 2.89", "Al -0.42 -0.01 -2.27", "O -0.95 1.42 -1.42", "O -0.95 -1.43 -1.41", "O 1.32 0.00 -2.52", "Al -1.31 0.00 4.23", "Al 0.04 1.60 1.91", "Al 0.04 -1.60 1.90", "Al 1.75 0.01 3.63", "Al -1.47 0.01 -4.57"]}, "Bader_charges_and_volumes_in_r²SCAN": "N -2.44 e and 16.9 Å³; Al +2.58 e and 3.3 Å³; the perfect host's Al +2.59 e and 3.3 Å³; the perfect host's O -1.73 e and 13.4 Å³", "elastic_dipole_eV": {"r²SCAN": [3.5, 1.2, 9.1, 0.0, -0.4, 0.0], "HSE06": [3.6, 1.0, 9.2, 0.0, -0.3, 0.0], "PBEsol": [2.8, 1.0, 8.7, 0.0, -0.4, 0.0]}, "relaxation_volume_Å3": {"r²SCAN": 3.3, "HSE06": 3.4, "PBEsol": 3.1}, "relaxation_volume_with_the_Fermi_level_at_the_conduction_band_Å3": {"r²SCAN": 10.5, "HSE06": 10.6, "PBEsol": 10.3}}, "saddle": {"charge": 1, "net_spin_μB": 0, "structure_in_r²SCAN": {"point_group_within_0.1_Å": "1", "in_words": "One N has 3 Al at 1.79 to 1.88 Å, and lies 0.30 Å from a site of O, which in the perfect crystal has 3 neighbours at a mean 1.83 Å. One O lies between the sites, with 2 Al at 1.83 to 1.84 Å. A site of O, which in the perfect crystal has 3 neighbours at a mean 1.83 Å, is empty, with 1 Al at 1.75 Å and 2 Al at 2.15 to 2.18 Å from its middle. A site of O, which in the perfect crystal has 3 neighbours at a mean 1.83 Å, is empty, with 1 Al at 1.72 Å and 2 Al at 2.14 to 2.18 Å from its middle. The host's other largest moves are Al by 0.39 Å, Al by 0.31 Å and Al by 0.31 Å.", "nearest_atoms_Å": ["O 0.26 0.70 -0.17", "N -0.70 -1.73 0.51", "Al 1.44 -0.14 0.95", "Al -1.11 1.12 -1.31", "Al -1.29 -1.69 -1.19", "Al -1.30 -0.47 1.74", "Al -1.25 -3.19 1.55", "Al 1.76 1.46 -2.05", "Al -1.34 2.87 1.79", "Al 1.79 -1.87 -2.13"]}, "Bader_charges_and_volumes_in_r²SCAN": "N -2.37 e and 16.4 Å³; O -1.71 e and 16.4 Å³", "elastic_dipole_eV": {"r²SCAN": [-15.8, 9.5, 18.7, 0.0, -8.4, 5.7], "HSE06": [-16.0, 9.2, 19.0, 0.1, -8.4, 5.6], "PBEsol": [-15.8, 8.0, 17.1, -0.3, -7.5, 4.9]}, "relaxation_volume_Å3": {"r²SCAN": 0.7, "HSE06": 0.5, "PBEsol": -0.8}, "relaxation_volume_with_the_Fermi_level_at_the_conduction_band_Å3": {"r²SCAN": 7.9, "HSE06": 7.8, "PBEsol": 6.4}}, "hop": {"largest_moves_between_its_ends": "O by (-2.3, 1.5, 1.3) Å and Al by (0.5, 0.0, 1.1) Å", "barrier_eV": {"r²SCAN": 2.94, "HSE06": 3.01, "PBEsol": 2.73}, "migration_dipole_eV": {"r²SCAN": [-19.3, 8.3, 9.6, 0.0, -8.0, 5.7], "HSE06": [-19.6, 8.3, 9.8, 0.1, -8.1, 5.6], "PBEsol": [-18.6, 7.0, 8.3, -0.3, -7.1, 4.9]}, "migration_volume_Å3": {"r²SCAN": -2.6, "HSE06": -2.9, "PBEsol": -3.9}, "slopes_of_the_barrier": {"meV_per_%_of_biaxial_strain": {"(0 0 1)": {"r²SCAN": 173, "HSE06": 178, "PBEsol": 180}}, "meV_per_%_of_strain_under_uniaxial_stress": {"[1 0 0]": {"r²SCAN": 271, "HSE06": 274, "PBEsol": 257}}}, "classical_rates_with_an_assumed_prefactor_of_1e13_per_s": {"at_400_°C": {"log10_of_hops_per_s": {"r²SCAN": -9.0, "HSE06": -9.6, "PBEsol": -7.4}, "factor_at_1_GPa_of_pressure": {"r²SCAN": 1.3, "HSE06": 1.4, "PBEsol": 1.5}, "range_of_the_methods_in_decades": 2.1}}}, "agreement_of_the_methods": "Each of the defect's volumes and slopes has 3 methods. Of the 7 that aren't close to zero, they differ on the sign of 1 (the volume of the saddle), and their range is a median 8% of the largest size.", "series_in_r²SCAN": {"hydrostatic_pressure": {"volume_change_%": [-1.5, 0.0, 1.5], "pressure_GPa": [3.14, 0.0, -2.97], "lowest_form": {"mean_distance_from_N_to_its_4_nearest_Al_Å": [1.877, 1.886, 1.895], "mean_distance_from_an_empty_site_of_O_to_its_neighbours_less_any_that_has_left_its_site_Å": [2.123, 2.137, 2.151]}, "saddle": {"mean_distance_from_N_to_its_3_nearest_Al_Å": [1.846, 1.844, 1.842], "mean_distance_from_an_empty_site_of_O_to_its_neighbours_less_any_that_has_left_its_site_Å": [2.003, 2.018, 2.034]}, "barrier_eV": [2.883, 2.937, 2.983]}, "biaxial_strain_on_(0 0 1)": {"strain_%": [-2.0, -1.0, 0.0, 1.0, 2.0], "stress_GPa": [-8.51, -4.3, 0.0, 4.27, 8.45], "volume_change_per_unit_strain": 1.5, "lowest_form": {"mean_distance_from_N_to_its_4_nearest_Al_Å": [1.864, 1.875, 1.886, 1.897, 1.909], "mean_distance_from_an_empty_site_of_O_to_its_neighbours_less_any_that_has_left_its_site_Å": [2.115, 2.126, 2.137, 2.147, 2.158]}, "saddle": {"mean_distance_from_N_to_its_3_nearest_Al_Å": [1.87, 1.857, 1.844, 1.832, 1.824], "mean_distance_from_an_empty_site_of_O_to_its_neighbours_less_any_that_has_left_its_site_Å": [2.008, 2.013, 2.018, 2.024, 2.031]}, "barrier_eV": [2.566, 2.757, 2.937, 3.104, 3.256]}, "uniaxial_stress_along_[1 0 0]": {"strain_%": [-1.0, 0.0, 1.0], "stress_GPa": [-2.09, 0.0, 2.14], "volume_change_per_unit_strain": 0.45, "lowest_form": {"mean_distance_from_N_to_its_4_nearest_Al_Å": [1.884, 1.886, 1.888], "mean_distance_from_an_empty_site_of_O_to_its_neighbours_less_any_that_has_left_its_site_Å": [2.141, 2.137, 2.132]}, "saddle": {"mean_distance_from_N_to_its_3_nearest_Al_Å": [1.853, 1.844, 1.835], "mean_distance_from_an_empty_site_of_O_to_its_neighbours_less_any_that_has_left_its_site_Å": [2.025, 2.018, 2.012]}, "barrier_eV": [2.667, 2.937, 3.208]}}, "run_times": ["r²SCAN relaxation and search for lower states of the perfect supercell, in the DFT code (190 atoms): 121 s on 8 vCPUs (AMD EPYC).", "r²SCAN relaxation and search for lower states, in the DFT code (189 atoms): 376 s on 8 vCPUs (Intel Xeon).", "r²SCAN relaxations and searches for lower states under strain of the perfect supercell, in the DFT code, 3 runs (190 atoms): 175 to 450 s each on 8 vCPUs (AMD EPYC).", "r²SCAN relaxations and searches for lower states under strain, in the DFT code (189 atoms): 1,038 s on 8 vCPUs (Intel Xeon).", "r²SCAN saddle search and search for lower states, in the DFT code (189 atoms): 1,184 s on 8 vCPUs (Intel Xeon).", "r²SCAN saddle searches and searches for lower states under strain, in the DFT code (189 atoms): 1,413 s on 8 vCPUs (Intel Xeon).", "HSE06 relaxation and search for lower states of the perfect supercell, in the DFT code (190 atoms): 25 s on one H200.", "HSE06 relaxation and search for lower states, in the DFT code (189 atoms): 22 s on one H200.", "HSE06 saddle search and search for lower states, in the DFT code (189 atoms): 26 s on one H200.", "PBEsol relaxation and search for lower states of the perfect supercell, in the DFT code (190 atoms): 55 s on 8 vCPUs (AMD EPYC).", "PBEsol relaxation and search for lower states, in the DFT code (189 atoms): 60 s on 8 vCPUs (AMD EPYC).", "PBEsol saddle search and search for lower states, in the DFT code (189 atoms): 177 s on 8 vCPUs (Intel Xeon)."]}